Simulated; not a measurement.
{"material": "amorphous W₇₆Al₂₄", "nominal_atomic_percent": {"Al": 24.0, "W": 76.0}, "how_its_cells_were_made": "The learned potential PET-MAD-S 1.6 cooled 6 melts of about 100 atoms (starting temperature 3200 to 3600 K) at 35 to 340 K/ps, with its pressure corrected to DFT's, to 45% of their starting temperature, and then to 300 K in a few ps. VASP, in r²SCAN at one k-point, without spin, then relaxed each glass's atoms and volume at 0 K. So fast a quench leaves more disorder than a real glass has, and the composition may really crystallise or unmix.", "cell": "Number 5 of 6. One cell's values scatter about the glass's.", "atoms_in_the_cell": {"Al": 24, "W": 76}, "structure": {"method": "A learned potential's quench, relaxed in r²SCAN by VASP.", "cubic_cell_side_angstrom": 11.692, "positions_angstrom": {"Al": [[7.87, 3.38, 7.35], [10.88, 7.55, 6.34], [5.45, 1.75, 1.11], [7.3, 10.7, 6.18], [11.52, 2.87, 4.87], [5.76, 10.77, 9.47], [3.71, 7.59, 4.01], [10.04, 9.84, 10.67], [5.42, 11.24, 4.45], [0.08, 10.94, 3.54], [7.88, 5.26, 2.04], [4.9, 8.03, 10.48], [6.44, 7.33, 2.94], [9.54, 7.65, 9.05], [11.32, 5.81, 8.76], [11.23, 3.12, 9.73], [0.68, 2.85, 0.26], [8.51, 6.97, 4.57], [3.05, 5.28, 3.05], [0.84, 9.31, 5.54], [3.34, 8.61, 6.47], [9.71, 3.61, 3.08], [10.47, 6.21, 2.15], [8.42, 1.62, 0.88]], "W": [[10.78, 8.42, 3.56], [0.01, 0.41, 5.95], [3.65, 0.24, 11.22], [5.1, 4.41, 1.56], [7.92, 11.12, 11.41], [6.9, 11.58, 2.33], [0.99, 4.93, 6.74], [1.31, 7.05, 1.61], [9.08, 6.53, 11.48], [6.98, 6.3, 9.35], [7.2, 2.85, 2.85], [9.08, 4.66, 9.59], [4.72, 2.14, 3.59], [8.76, 1.97, 9.65], [3.36, 9.56, 9.13], [10.49, 3.16, 7.22], [0.11, 7.99, 10.52], [6.36, 1.35, 10.45], [7.98, 4.28, 4.87], [4.02, 2.94, 10.91], [0.61, 4.23, 2.6], [11.58, 5.46, 11.47], [0.99, 10.49, 10.16], [1.83, 4.57, 9.69], [4.02, 1.08, 8.67], [1.36, 7.99, 8.07], [1.15, 6.75, 4.42], [3.82, 1.37, 6.03], [1.16, 0.04, 1.09], [8.32, 8.7, 1.36], [9.81, 3.67, 0.43], [7.78, 9.52, 3.82], [2.83, 10.95, 4.74], [2.58, 3.64, 4.95], [2.41, 7.04, 10.62], [4.06, 7.14, 1.32], [10.69, 0.83, 11.26], [2.79, 9.35, 0.26], [6.55, 6.88, 0.4], [8.44, 10.63, 8.61], [5.34, 3.5, 6.24], [5.61, 5.23, 4.19], [11.15, 1.63, 2.3], [9.74, 10.96, 1.86], [5.91, 3.71, 9.01], [11.61, 9.33, 1.15], [5.01, 9.37, 2.66], [6.92, 1.68, 5.2], [6.54, 1.12, 7.79], [3.71, 11.55, 2.24], [7.47, 8.78, 10.29], [1.91, 10.97, 7.45], [5.84, 8.6, 8.0], [7.04, 3.95, 11.46], [6.44, 5.93, 6.71], [4.77, 10.79, 6.97], [5.52, 10.12, 0.31], [1.67, 1.45, 9.93], [3.43, 5.87, 5.9], [1.7, 1.4, 3.89], [3.44, 3.78, 7.95], [10.7, 5.34, 4.84], [4.64, 5.43, 10.68], [11.15, 0.61, 8.64], [2.0, 9.22, 2.88], [1.4, 2.24, 7.16], [9.84, 10.14, 5.41], [5.88, 8.32, 5.37], [2.87, 2.4, 1.66], [4.05, 6.54, 8.35], [2.48, 4.82, 0.57], [10.97, 9.8, 7.9], [8.21, 8.33, 6.92], [9.03, 0.68, 3.9], [9.05, 5.79, 7.08], [9.09, 0.94, 6.84]]}}, "density": {"method": "The volume that VASP's r²SCAN gave after the learned potential's quench.", "known_error": "Against 31 measured amorphous metals it was 3% high on average, and its root-mean-square error in a change was 9%.", "g_per_cm3": 15.2}, "resistivity": {"method": "Calculated by the Kubo–Greenwood formula, in r²SCAN without spin, by our plane-wave PAW DFT code, at 500 eV on a shifted 3×3×3 mesh. The formula's delta function is broadened to a half-width of 0.1 eV at 1/e of its height. The conductivity is averaged over the axes. The structure is VASP's relaxed one, with no thermal motion, so the temperature enters only by the Fermi function. Spin–orbit coupling, localisation beyond the cell, and a real sample's impurities, voids and surfaces are left out.", "known_error": "It narrowly missed our bar on 93 measured amorphous metals with under 40% of Mn, Fe and Co. It was about 10% low on average, and the root-mean-square error of the logarithm was 26% (32% among films), against 53% for one constant. By a split made afterwards, the 71 that are based on transition metals give 21% against 28%, with 83% of clearly different pairs in the right order, where our bar is 85%. All ten that measure over 300 µΩ cm came out at 0.4 to 0.7 of that. Only one of the 93 held nitrogen, and none was a boride or phosphide of an early transition metal.", "at_300_k_microohm_cm": 171.0, "at_other_broadenings_microohm_cm": {"0.05 eV": 180.0, "0.2 eV": 167.0, "0.4 eV": 158.0}, "notes_on_the_results": {"cautions": ["Among the checked alloys that were calculated at 100 to 200 µΩ cm, one constant did as well as this method (22%), so a small difference from another such alloy may not be real."]}}, "density_of_states": {"method": "Our sums over the same levels, in r²SCAN without spin, by our plane-wave PAW DFT code, each broadened by exp(−x²/s²) with s = 0.15 eV, and counting both spins.", "known_error": "It wasn't checked against measurements. A measured Sommerfeld coefficient is larger than the bare one, by the electrons' coupling to vibrations and spins.", "at_the_fermi_level_per_ev_and_atom": 0.55}, "run_times": ["r²SCAN ground state and Kubo–Greenwood sums in our DFT code (100 atoms): 218 s on 16 vCPUs (AMD EPYC)."]}